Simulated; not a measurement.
{"formula": "SrPd2As2", "space_group": "P4/nmm", "property": "relaxed structure and formation energy", "method": {"name": "r²SCAN", "program": "dft", "known_error": "On compounds other than oxides and halides in our tests, it missed measured formation enthalpies by 0.06 eV per atom and volumes by 1.6% on average. Its competing phases and elements may have used any of our builds. Put on one zero, their energies agreed within 0.13 meV per atom in nine of ten, but about one magnetic run in fifty ended in another state."}, "notes": ["A learned potential took the relaxation's first steps, and DFT finished it. No distortion of lower symmetry was looked for, except any that an order of spins or orbitals brings, so the crystal may be unstable against one.", "The hull is built from a list of measured and predicted phases of these elements, in the same method. Most of those were relaxed by a learned potential and then loosely by DFT, which in a few left the potential's cell as it was.", "In our tests the cohesive energies of 22 transition metals missed by 0.4 eV per atom on average, and a compound carries its elements' errors in proportion.", "The states at the Fermi level are averaged over about 0.1 eV.", "A label such as Pd1 counts that element's sites, in the structure's order.", "The formation energy is relative to fcc Sr (ferromagnetic in r²SCAN, unlike the real metal; the moments lower that metal by about 8 meV per Sr atom), fcc Pd (ferromagnetic in r²SCAN, unlike the real metal; the moments lower that metal by about 10 meV per Pd atom) and black As (not its usual form)."], "structure": {"origin_choice": 2, "cell": {"a": 4.462, "c": 10.041}, "sites": [["Sr", "2c", 0.25, 0.25, 0.251], ["Pd", "2a", 0.75, 0.25, 0], ["Pd", "2c", 0.25, 0.25, 0.6204], ["As", "2b", 0.75, 0.25, 0.5], ["As", "2c", 0.25, 0.25, 0.8705]], "relaxed_in": "r²SCAN", "before_relaxation": {"source": "a calculated one from the Alexandria database", "space_group": "P4/nmm", "origin_choice": 2, "cell": {"a": 4.484, "c": 10.162}, "sites": [["Sr", "2c", 0.25, 0.25, 0.2491], ["Pd", "2a", 0.75, 0.25, 0], ["Pd", "2c", 0.25, 0.25, 0.6225], ["As", "2b", 0.75, 0.25, 0.5], ["As", "2c", 0.25, 0.25, 0.87]]}}, "values": {"formation_energy_eV_per_atom": -0.832, "energy_above_hull_meV_per_atom": 8, "cohesive_energy_eV_per_atom": 3.98, "band_gap_eV": 0.0, "states_at_fermi_level_per_eV_per_atom": 0.48, "unenhanced_sommerfeld_coefficient_mJ_per_K2_per_mol_of_atoms": 1.13, "density_g_per_cm3": 7.48, "volume_Å3_per_atom": 19.99, "magnetic_order": "none", "dimensions_of_bonding": 3, "is_polar": false, "nearest_neighbours_Å": {"Pd–As": 2.51, "Sr–As": 3.35}, "neighbours": {"Sr": "8 As (4 at 3.35 and 4 at 3.38 Å) and 8 Pd (4 at 3.37 and 4 at 3.41 Å) [1 more As at 3.82 Å]", "Pd1": "4 As at 2.58 Å and 4 Pd at 3.16 Å [PdAs₄ tetrahedron, angles 105 to 120°]", "Pd2": "5 As (1 at 2.51 and 4 at 2.54 Å) [distorted PdAs₅ square pyramid]", "As1": "4 Pd at 2.54 Å and 4 Sr at 3.35 Å", "As2": "5 Pd (1 at 2.51 and 4 at 2.58 Å) and 4 Sr at 3.38 Å"}, "lowest_mixture_of_other_formulas": [{"formula": "Sr2Pd3As3", "space_group": "Immm", "share_of_atoms": 0.582, "formation_energy_eV_per_atom": -0.951, "structure_is_by_analogy": true}, {"formula": "SrPd3As2", "space_group": "C2/m", "share_of_atoms": 0.218, "formation_energy_eV_per_atom": -0.784, "structure_is_from": "Alexandria"}, {"formula": "SrPd4As6", "space_group": "C2/c", "share_of_atoms": 0.2, "formation_energy_eV_per_atom": -0.581, "structure_is_by_analogy": true}], "energy_above_that_mixture_meV_per_atom": 8}, "measured": ["Measured on SrPd2As2 (I4/mmm): Sommerfeld coefficient 1.29 mJ/(K² mol of atoms) (at low temperatures, from the normal-state heat capacity, on a single crystal).", "Measured on SrPd2As2 (ThCr2Si2 type, collapsed tetragonal, I4/mmm): band gap 0 eV (a metal, no gap).", "Measured on SrPd2As2 (I4/mmm): band gap 0 eV (a metal, no gap)."], "notes_on_the_results": {"notes": ["Through its 8 As, Sr shares faces with 4 Sr and 5 Pd, edges with 4 Sr and 4 Pd, and corners with 4 Sr and 12 Pd. Through its 4 As, Pd1 shares edges with 4 Sr and 4 Pd, and corners with 8 Sr and 8 Pd (Pd–As–Pd 120°). Through its 5 As, Pd2 shares faces with 5 Sr, edges with 4 Pd, and corners with 4 Sr and 8 Pd (Pd–As–Pd 120 to 123°).", "Another structure of this formula, one from the Materials Project in space group I4/mmm, lies 8 meV per atom below the crystal. That structure has a formation energy of −0.839 eV per atom and 19.8 Å³ per atom, and is listed with 5 atoms in its primitive cell. On its own mesh of k-points, that structure's gap is zero in r²SCAN.", "The relaxed crystal is itself among the listed phases, one built by analogy with a form of SrPd₂Sb₂.", "No lower state came from starting with parallel or opposed spins."]}, "run_times": {"relaxation_and_ground_state": ["The learned potential PET-MAD, first guess at the structure, which DFT may not use (10 atoms): 13 s on 4 vCPUs (AMD EPYC).", "r²SCAN single point, 9 runs (10 atoms): from 10 s (196 k-points, light settings) to 26 s (192 k-points, spin-polarised, light settings) on 4 vCPUs (Intel Xeon), summing to 2.7 min.", "r²SCAN single point, 3 runs (20 atoms, spin-polarised, light settings): from 18 s (98 k-points) to 28 s (96 k-points) on 16 vCPUs (Intel Xeon), summing to 65 s.", "r²SCAN relaxation (10 atoms, 196 k-points, 6 steps): 13 s on 16 vCPUs (Intel Xeon).", "r²SCAN single point with band energies (10 atoms, 256 k-points, bands at 115 k-points): 12 s on 16 vCPUs (Intel Xeon).", "Together these used 36 vCPU-minutes."]}}